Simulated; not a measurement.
{"material": "amorphous SiO₂/largely crystalline HfO₂ with an oxide layer of 50% Ga and 50% In", "family": "dipole layers between amorphous silica and largely crystalline hafnia", "design": {"dopant": "Ga", "codopant": "In", "share": 50}, "added_cations_1e14_per_cm2": {"Ga": 3.63, "In": 3.63}, "method": "Learned potentials made this structure. NEP89 quenched the two films, and PET-MAD relaxed them, and then, with every mass set to 25 u, melted the middle of the stack at 5000 K, held it at 3200 K for 4.5 ps, cooled it to 1400 K in 9 ps and then to 100 K, and relaxed it. r²SCAN at 500 eV (PAW, Γ point, dipole correction) then relaxed it for up to 12 steps, towards 0.12 eV/Å. Atoms tagged 0 stayed where the potentials put them, and those tagged 2 moved as one body. The undoped stacks' and crystalline oxides' values were calculated beforehand in the DFT code, with the same PAW files. A threshold shift is the vacuum step of a blank, which is the same stack with a layer of HfO₂, less this stack's.", "check_against_measurements": "This method missed its check: for six elements, differences between mean shifts were 0.32 V off, where 0.25 was allowed and predicting no change gives 0.44. That supports a large change's direction, and not its size. The other quantities are unchecked. No measured shift was compared for Ga. No measured shift was compared for In.", "limits": "There is no silicon channel, gate metal or fixed charge, and the layer was put at the interface by hand. The potentials have no explicit long-range electrostatics. PET-MAD's energies favour large dipoles more than r²SCAN's do, so it probably exaggerates differences between layers. The slab's free faces can set its gap. The melt's height is fixed by an assumed volume for each oxide, which the added thickness mostly repeats.", "note": "This is one small glass. Its step scatters from glass to glass by 0.6 to 1.2 V, depending on the layer, so only the mean of many is a prediction. A state's shares are as the DFT code divides it among the atoms, and another division would give other shares.", "zero_of_the_shifts": "The blank only adds HfO₂ to HfO₂, which should shift nothing, yet its vacuum step lies 0.26 ± 0.05 V from that of the stack with no layer, for an unknown cause. So the zero of these shifts is unsure by about that much, and those from the blank were mostly more negative than the measured ones. This layer's mean shift is negative from the blank and positive from the stack with no layer, so the calculation doesn't show which way it moves a threshold.", "threshold_shift_of_all_cells_V": {"mean": -0.091, "standard_error": 0.069, "cells": 128, "mean_from_the_stack_with_no_layer": 0.173}, "r2SCAN": {"vacuum_step_hafnia_less_silica_eV": -0.04, "slab_gap_eV": 2.613, "highest_filled_state_shares": {"O": 0.95, "Si": 0.0, "Hf": 0.04, "In": 0.0, "Ga": 0.0}, "lowest_empty_state_shares": {"O": 0.52, "Si": 0.2, "Hf": 0.01, "In": 0.23, "Ga": 0.04}, "threshold_shift_V": -1.6, "largest_force_left_eV_per_angstrom": 0.119, "dopants": {"Ga": {"effective_coordination_number": 3.93, "oxygen_bond_angstrom": 1.848, "share_of_its_oxygens_on_Si": 0.54, "share_of_its_oxygens_on_Hf": 0.31}, "In": {"effective_coordination_number": 4.76, "oxygen_bond_angstrom": 2.141, "share_of_its_oxygens_on_Si": 0.38, "share_of_its_oxygens_on_Hf": 0.56}}, "Si_O_Si_bridges": 40, "oxygens_on_one_Si": 15, "O_O_bonds": 0}, "HSE06_on_that_structure": {"vacuum_step_hafnia_less_silica_eV": -0.086, "slab_gap_eV": 3.639}, "structure_from_the_learned_potentials": {"cell_angstrom": [10.5, 10.5, 29.0], "elements": "O O Si O Si O Si O O O O Si O Si O O Si O O O O O O Si O O O O Si O O O Si Si Si O O Si O O Si O Si O O Si Si O O Si O Si Si O Si Si O O O O O O O O O O O Si O O Si Si O O Hf Hf O O O Hf Hf O O O O Hf Hf O Hf O Hf Hf O O O O O O O Hf Hf O O O O O O O O O Hf Hf O O O Hf Hf O O Hf O Hf O O O O Hf O Hf Hf O Hf Hf O O O O O Hf O Hf O O O O O O O O In In In O Ga O O O Ga O O Ga O In Ga", "tags": "00001100111011010101000000110000100001011011001110101111010001100100101011122122111212212221211121221111211112211212122221222111222112221212122111111111111111111111", "positions_angstrom": [[2.664, 7.051, 7.697], [5.564, 3.476, 8.168], [6.219, 0.589, 7.198], [2.446, 10.055, 9.108], [4.594, 3.483, 12.197], [5.769, 0.701, 10.558], [6.163, 3.412, 6.668], [1.375, 8.033, 5.664], [2.389, 7.354, 12.347], [4.076, 7.152, 10.023], [9.719, 1.307, 12.044], [8.824, 4.387, 7.486], [6.125, 4.116, 12.395], [5.17, 0.479, 12.085], [7.292, 1.156, 8.31], [9.579, 9.216, 12.515], [5.41, 6.345, 6.174], [1.122, 7.8, 10.065], [6.736, 7.254, 5.865], [0.242, 10.195, 10.32], [0.376, 8.959, 7.916], [8.032, 5.595, 8.166], [9.531, 3.603, 8.726], [0.558, 3.048, 8.748], [3.46, 4.846, 8.747], [6.916, 9.828, 6.464], [4.48, 1.897, 12.534], [7.741, 2.372, 10.676], [0.179, 8.973, 6.317], [4.008, 6.889, 5.48], [3.392, 2.081, 8.768], [5.607, 4.732, 5.85], [0.715, 3.946, 11.52], [7.649, 8.38, 6.656], [3.836, 6.4, 8.624], [9.908, 4.815, 6.345], [5.872, 1.86, 6.201], [9.554, 10.327, 11.39], [5.21, 6.528, 7.773], [1.31, 5.311, 10.841], [8.772, 2.588, 11.904], [7.77, 8.082, 8.266], [6.888, 3.819, 13.766], [7.565, 6.677, 10.661], [9.162, 8.438, 6.018], [3.307, 0.58, 8.146], [7.654, 6.771, 9.136], [8.02, 2.648, 13.395], [9.566, 3.964, 11.648], [0.934, 4.253, 6.24], [1.231, 3.582, 12.975], [4.21, 3.451, 9.032], [7.239, 0.998, 9.96], [2.198, 10.388, 16.497], [1.068, 9.254, 9.341], [3.219, 9.119, 16.465], [0.987, 2.714, 5.618], [4.449, 3.59, 10.608], [1.383, 4.032, 7.769], [1.86, 5.415, 5.606], [4.829, 0.07, 7.894], [1.036, 2.908, 10.277], [8.2, 10.294, 10.467], [2.594, 0.757, 6.691], [7.766, 3.491, 6.686], [6.312, 0.195, 13.237], [0.278, 0.039, 5.811], [2.464, 6.873, 6.077], [7.683, 5.142, 14.23], [0.528, 1.597, 8.0], [1.147, 6.832, 11.339], [1.073, 1.298, 6.47], [9.902, 10.41, 19.688], [4.246, 5.148, 17.97], [9.321, 5.294, 19.364], [2.486, 8.714, 23.099], [1.015, 8.716, 21.706], [6.492, 4.86, 17.052], [8.986, 8.725, 21.498], [2.488, 1.712, 23.098], [0.869, 10.31, 18.034], [4.417, 9.194, 17.611], [8.1, 2.287, 16.742], [1.34, 10.465, 23.52], [10.254, 3.519, 19.863], [2.487, 5.21, 23.096], [10.403, 3.463, 21.983], [1.345, 5.25, 18.03], [7.74, 5.215, 23.083], [3.785, 6.962, 23.469], [5.15, 6.964, 21.993], [3.804, 1.728, 19.42], [3.784, 10.463, 23.474], [4.952, 3.55, 19.91], [7.713, 8.079, 14.325], [3.836, 8.716, 15.051], [8.986, 1.714, 21.501], [4.918, 10.403, 19.851], [1.018, 5.212, 21.7], [5.148, 10.464, 21.996], [6.168, 5.219, 19.033], [6.088, 3.027, 14.921], [2.403, 10.382, 19.293], [7.667, 6.52, 19.444], [3.732, 8.718, 21.513], [0.171, 8.015, 15.09], [7.323, 8.947, 18.305], [0.152, 1.677, 17.851], [10.357, 3.898, 16.03], [6.262, 8.715, 21.7], [5.151, 3.463, 21.993], [0.646, 6.866, 16.856], [9.379, 5.989, 17.396], [6.264, 1.712, 21.706], [6.334, 10.431, 15.974], [10.405, 6.964, 21.982], [3.578, 8.51, 19.424], [9.037, 6.967, 23.451], [6.594, 10.462, 23.518], [7.739, 8.715, 23.085], [8.99, 5.216, 21.498], [8.887, 8.511, 19.346], [1.34, 3.464, 23.52], [9.035, 10.467, 23.461], [3.736, 1.711, 21.512], [4.81, 1.758, 17.707], [6.103, 10.439, 18.028], [10.282, 8.59, 17.786], [7.742, 1.713, 23.089], [10.402, 10.467, 21.986], [3.784, 3.459, 23.469], [8.935, 1.993, 19.162], [1.244, 3.352, 17.23], [6.264, 5.215, 21.699], [6.595, 3.467, 23.514], [1.342, 6.961, 23.514], [4.944, 6.868, 19.838], [9.035, 3.466, 23.454], [2.989, 5.2, 19.45], [3.736, 5.21, 21.513], [7.573, 1.245, 15.173], [1.018, 1.715, 21.704], [6.596, 6.966, 23.513], [10.196, 7.012, 19.931], [9.136, 0.146, 15.085], [1.705, 5.892, 15.065], [7.294, 1.041, 19.135], [2.434, 3.116, 19.0], [7.835, 3.862, 19.126], [7.452, 6.733, 12.785], [4.832, 3.566, 16.602], [5.763, 8.987, 14.384], [2.35, 7.043, 19.762], [2.298, 4.265, 14.283], [2.79, 3.398, 15.88], [4.138, 9.744, 11.987], [5.51, 7.472, 12.805], [1.183, 7.133, 13.852], [10.481, 6.755, 12.471], [3.773, 4.4, 13.217], [4.12, 7.931, 11.694], [2.332, 7.973, 17.279], [8.382, 4.401, 16.338], [9.295, 9.044, 14.324]]}, "structure_after_r2SCAN": {"cell_angstrom": [10.5, 10.5, 29.0], "elements": "O O Si O Si O Si O O O O Si O Si O O Si O O O O O O Si O O O O Si O O O Si Si Si O O Si O O Si O Si O O Si Si O O Si O Si Si O Si Si O O O O O O O O O O O Si O O Si Si O O Hf Hf O O O Hf Hf O O O O Hf Hf O Hf O Hf Hf O O O O O O O Hf Hf O O O O O O O O O Hf Hf O O O Hf Hf O O Hf O Hf O O O O Hf O Hf Hf O Hf Hf O O O O O Hf O Hf O O O O O O O O In In In O Ga O O O Ga O O Ga O In Ga", "tags": "00001100111011010101000000110000100001011011001110101111010001100100101011122122111212212221211121221111211112211212122221222111222112221212122111111111111111111111", "positions_angstrom": [[2.664, 7.051, 7.697], [5.564, 3.476, 8.168], [6.219, 0.589, 7.198], [2.446, 10.055, 9.108], [4.638, 3.504, 12.181], [5.769, 0.845, 10.521], [6.163, 3.412, 6.668], [1.375, 8.033, 5.664], [2.562, 7.371, 12.257], [4.135, 7.158, 10.003], [9.717, 1.159, 12.011], [8.824, 4.387, 7.486], [6.188, 4.081, 12.223], [5.196, 0.54, 12.045], [7.292, 1.156, 8.31], [9.206, 9.065, 12.488], [5.41, 6.345, 6.174], [1.272, 7.698, 9.948], [6.736, 7.254, 5.865], [0.216, 9.947, 10.416], [0.376, 8.959, 7.916], [8.032, 5.595, 8.166], [9.531, 3.603, 8.726], [0.558, 3.048, 8.748], [3.46, 4.846, 8.747], [6.916, 9.828, 6.464], [4.491, 1.928, 12.556], [7.878, 2.358, 10.605], [0.179, 8.973, 6.317], [4.008, 6.889, 5.48], [3.392, 2.081, 8.768], [5.607, 4.732, 5.85], [0.855, 3.902, 11.491], [7.649, 8.38, 6.656], [3.836, 6.4, 8.624], [9.908, 4.815, 6.345], [5.872, 1.86, 6.201], [9.447, 10.187, 11.367], [5.21, 6.528, 7.773], [1.441, 5.272, 10.83], [8.899, 2.53, 11.84], [7.77, 8.082, 8.266], [7.007, 3.931, 13.572], [7.864, 6.713, 10.674], [9.162, 8.438, 6.018], [3.307, 0.58, 8.146], [7.782, 6.786, 9.154], [8.124, 2.709, 13.285], [9.72, 3.892, 11.619], [0.934, 4.253, 6.24], [1.413, 3.526, 12.919], [4.21, 3.451, 9.032], [7.253, 1.021, 9.939], [2.32, 10.581, 16.246], [1.105, 9.188, 9.336], [3.3, 9.293, 16.242], [0.987, 2.714, 5.618], [4.38, 3.582, 10.608], [1.383, 4.032, 7.769], [1.86, 5.415, 5.606], [4.829, 0.07, 7.894], [1.109, 2.864, 10.24], [8.156, 10.252, 10.378], [2.594, 0.757, 6.691], [7.766, 3.491, 6.686], [6.396, 0.237, 13.116], [0.278, 0.039, 5.811], [2.464, 6.873, 6.077], [7.838, 5.249, 13.968], [0.528, 1.597, 8.0], [1.318, 6.808, 11.276], [1.073, 1.298, 6.47], [10.073, 10.486, 19.42], [4.326, 5.312, 17.677], [9.448, 5.407, 19.09], [2.619, 8.828, 22.792], [1.149, 8.831, 21.399], [6.605, 4.985, 16.801], [9.12, 8.839, 21.191], [2.621, 1.826, 22.792], [0.96, 10.385, 17.789], [4.537, 9.312, 17.335], [8.197, 2.38, 16.64], [1.474, 10.579, 23.213], [10.388, 3.611, 19.513], [2.62, 5.324, 22.79], [10.537, 3.577, 21.676], [1.4, 5.338, 17.833], [7.874, 5.33, 22.776], [3.918, 7.077, 23.162], [5.283, 7.078, 21.686], [3.836, 1.743, 19.141], [3.917, 10.577, 23.167], [5.061, 3.733, 19.604], [7.796, 8.106, 14.544], [3.866, 8.786, 14.83], [9.12, 1.828, 21.194], [5.033, 10.496, 19.57], [1.152, 5.327, 21.393], [5.281, 10.578, 21.689], [6.278, 5.359, 18.771], [6.236, 3.163, 14.769], [2.524, 10.531, 19.025], [7.803, 6.644, 19.182], [3.866, 8.832, 21.206], [0.341, 8.18, 14.943], [7.399, 8.994, 17.985], [0.24, 1.73, 17.564], [10.428, 3.963, 15.801], [6.396, 8.83, 21.393], [5.284, 3.577, 21.686], [0.754, 6.985, 16.721], [9.472, 6.122, 17.111], [6.398, 1.826, 21.4], [6.439, 10.564, 15.78], [10.539, 7.079, 21.675], [3.691, 8.566, 19.136], [9.171, 7.082, 23.144], [6.728, 10.576, 23.211], [7.873, 8.83, 22.778], [9.124, 5.33, 21.191], [8.955, 8.614, 19.067], [1.473, 3.578, 23.213], [9.169, 10.581, 23.154], [3.87, 1.825, 21.206], [4.935, 1.852, 17.487], [6.23, 10.536, 17.834], [10.307, 8.721, 17.484], [7.875, 1.827, 22.782], [10.535, 10.581, 21.679], [3.918, 3.574, 23.162], [9.003, 2.131, 18.813], [1.29, 3.426, 17.05], [6.398, 5.33, 21.392], [6.728, 3.582, 23.207], [1.476, 7.076, 23.207], [5.096, 7.025, 19.535], [9.168, 3.58, 23.147], [3.106, 5.249, 19.187], [3.87, 5.324, 21.206], [7.674, 1.384, 15.033], [1.152, 1.83, 21.397], [6.73, 7.08, 23.206], [10.329, 7.135, 19.599], [9.262, 0.306, 14.923], [1.807, 6.007, 14.959], [7.475, 1.016, 18.978], [2.541, 3.203, 18.75], [7.941, 3.983, 18.865], [7.814, 7.063, 12.747], [4.927, 3.676, 16.417], [5.866, 9.043, 14.335], [2.483, 7.102, 19.493], [2.386, 4.358, 14.214], [2.865, 3.456, 15.762], [4.189, 9.792, 11.886], [5.771, 7.616, 12.684], [1.381, 7.293, 13.754], [10.646, 6.854, 12.393], [3.902, 4.493, 13.201], [4.296, 7.98, 11.65], [2.388, 8.214, 17.139], [8.48, 4.543, 16.089], [9.333, 9.122, 14.399]]}, "run_times": ["melt and quench of 2 cells with the learned potential PET-MAD, 64 runs (164 atoms): 2,065 to 4,685 s each on 4 vCPUs (AMD EPYC, Intel Xeon).", "r²SCAN relaxation, 128 runs (164 atoms): 97 to 764 s each on 16 vCPUs (AMD EPYC, Intel Xeon).", "HSE06 single point, 4 runs (164 atoms): 404 to 773 s each on 16 vCPUs (AMD EPYC, Intel Xeon)."]}